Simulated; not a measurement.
{"formula": "BaSr2Pd", "space_group": "Cmcm", "property": "optical response and colour of a metal", "method": {"name": "r²SCAN+rVV10", "program": "dft", "known_error": "In our tests on 21 metals, its reflectance near 633 nm missed the measured one by 4 percentage points in the median, but by 19 to 28 in copper, TiN and AuAl₂, and in an earlier test by 38 in VN."}, "notes": ["The spectrum is that of independent particles, without local fields or spin–orbit coupling. The free electrons' damping isn't calculated, but taken as 0.1 eV. The transitions between bands are smeared by 0.1 eV, and their lifetimes, which would smooth peaks and dips, are left out.", "A reflectance is a flat surface's at normal incidence, and the colour is that of its mirror reflection in daylight. They and ε are means over polarisations. The film is free-standing and has that mean ε, and the sunlight is AM1.5G. The sphere is far smaller than the wavelength, and a value for a range is a mean over photon energy.", "Local fields would change ε most for light polarised perpendicular to its layers.", "The lowest plasmon is taken as the first energy at which ε₁ rises through zero with an ε₂ under 2, or under 5 if that zero is sharp. The strongest peak of energy loss can lie far higher."], "values": {"unscreened_plasma_energy_of_free_electrons_eV": 1.93, "least_unscreened_plasma_energy_over_polarisations_eV": 1.83, "polarisation_of_plasmon_and_onset": "along b", "lowest_plasmon_eV": 5.81, "interband_onset_eV": null, "reflectance_percent": {"450 nm": 44, "550 nm": 53, "633 nm": 58, "650 nm": 58}, "permittivity_at_633_nm": {"ε1": -5.9, "ε2": 9.2}, "interband_ε2": {"0.5 eV": 46, "0.75 eV": 39, "1 eV": 29, "1.25 eV": 22, "1.5 eV": 17, "2 eV": 8.7, "3 eV": 4.9, "5 eV": 2.4}, "plasmonic_quality_−ε1/ε2_at_633_nm": 0.65, "colour_CIELAB": {"L*": 78, "a*": 0, "b*": 8, "C*": 8}, "sunlight_absorbed_by_an_opaque_piece_percent": 43, "daylight_through_a_10_nm_film_percent": 48, "width_of_hyperbolic_range_eV": 0.0, "absorption_of_a_small_sphere_in_water_um2_per_um3": {"400 to 700 nm": 40, "700 to 1350 nm": 7.6}, "mean_interband_ε2_from_800_to_2500_nm": 30}, "structure": {"cell": {"a": 4.322, "b": 14.316, "c": 10.543}, "sites": [["Ba", "4c", 0, 0.0867, 0.25], ["Sr", "8f", 0, 0.3501, 0.0729], ["Pd", "4c", 0, 0.7458, 0.25]], "relaxed_in": "r²SCAN+rVV10", "starting_structure": "a calculated one from the Alexandria database"}, "ground_state": {"method": "r²SCAN+rVV10", "program": "dft", "energy_above_hull_meV_per_atom": 22, "magnetic_order": "none"}, "notes_on_the_results": {"notes": ["The free electrons' plasma energy is 1.93 eV (1.9 along a, 2.0 along b and 1.8 along c). The plasmon is given for light polarised along b, where the crystal conducts best. With the transitions between bands, the lowest plasmon lies at 5.81 eV, where that polarisation's ε₁ rises through zero and ε₂, with the free electrons' part, is 1.7. By axis, the lowest plasmons are: 7.22 eV (a zero at 0.33 eV is too damped) along a, 5.81 eV along b and 5.86 eV along c.", "For light polarised along b, the ε₂ of the transitions between bands is already over 1 at 0.3 eV, the lowest energy that is looked at, so no onset is given. A clear window, in which it stays under 1 just above the plasmon, is looked for only where the plasmon lies under 5 eV.", "At 633 nm, by axis, ε is −3.9 + 8.8i along a, −5.1 + 8.9i along b and −8.8 + 9.9i along c. Depending on the polarisation, it reflects 52% along a, 56% along b and 65% along c, a contrast of 14 points by the unrounded values.", "Between 0.5 and 5 eV, a small sphere of it in water absorbs with its most prominent peak at 4.27 eV, where its cross-section for each volume is 106 μm² per μm³ and ε is −2.2 + 3.0i for the polarisation that absorbs most. The sphere's plasmon needs ε₁ near −3.5 and a small ε₂.", "From 5.81 eV to 6.92 eV, ε₁ is negative for one polarisation and positive for another, and that is the widest of several such stretches. But to count as hyperbolic it has to be larger in size than ε₂ in both, and no such range is 0.05 eV wide. Within that stretch it comes nearest at 6.32 eV, where ε is −0.26 + 1.5i along a, −0.02 + 1.8i along b and 0.21 + 1.5i along c."]}, "run_times": {"this_property": ["r²SCAN+rVV10 single point with independent-particle optics (8 atoms, 180 k-points, 90-point k-mesh for the optics, 175 bands, k·p interpolation between the k-points): 2.4 min on 4 vCPUs (AMD EPYC)."]}}